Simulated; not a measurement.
{"formula": "SrLuAuSe3", "space_group": "P2_1/m", "property": "orbital make-up of the electronic states", "method": {"name": "r²SCAN+rVV10, with Löwdin's projections of the states", "program": "our DFT code", "known_error": "In our tests on 61 crystals, our DFT code and VASP agreed within 0.05 eV on a centre and 1 point on a share nine times in ten, but another choice of orbitals often changes a share by 10 to 60% of itself, and typically moves a centre by 0.1 eV, or by 0.3 for an early metal's d and 0.7 for a metal's p."}, "notes": ["Our DFT code projects the states on free atoms' orbitals, made orthogonal by Löwdin's method, and our own script averages over energy, so counts and shares are approximate.", "A shell's centre is the mean energy of the middle 80% of its filled states, over all its element's atoms, and its marks are the means around their 10% and 90% points. Its count includes its share of the bonds, so a formally empty shell has one too.", "Energies are from the valence-band top, and states are counted down to −12 eV, or −17 for Lu 5d and Se 4p. A shell may have gaps between its marks, so its centre is a mean and needn't be a level. Weight in a distant band can pull a mark far out, and the centre too.", "The shares of the highest filled and the lowest empty state are means over any states that are degenerate with them. Those within 0.3 eV can differ, since a flatter band nearby can outweigh that state.", "The rest of the states lies in shells that aren't named, such as most elements' outer s, or in no orbital, as between the atoms. At the lowest empty state it is so large that the named shells are a poor description. Most metals' empty p shells aren't projected on, so their neighbours' counts and shares take in part of that weight.", "The empty d shell of Sr is projected on for the shares, and not for the counts.", "The d shells of Sr and Lu are wide enough to take in part of the neighbours' states, so their weight in the filled states can be too high.", "r²SCAN puts Lu's filled 4f levels too high, so their centre is too shallow.", "The remaining notes are on the crystal's structure and ground state.", "The ground state's two gaps alone don't show whether spin–orbit coupling has inverted the bands."], "caution": "The crystal's structure or ground state is in some doubt; see the notes after the results.", "values": {"filled_shells": {"Lu 5d": {"electrons_per_atom": 2.0, "centre_eV": null, "lower_mark_eV": null, "upper_mark_eV": -1.8}, "Lu 4f": {"electrons_per_atom": 14.0, "centre_eV": -5.06, "lower_mark_eV": -5.1, "upper_mark_eV": -5.0}, "Au 5d": {"electrons_per_atom": 9.7, "centre_eV": -4.2, "lower_mark_eV": -5.5, "upper_mark_eV": -1.9}, "Se 4p": {"electrons_per_atom": 4.9, "centre_eV": -2.95, "lower_mark_eV": -5.1, "upper_mark_eV": -1.3}}, "shares_within_0.3_eV_of_the_valence_band_top_percent": {"Se 4p": 65, "Au 5d": 27, "Sr 4d": 4, "Lu 5d": 2, "the rest": 2}, "shares_within_0.3_eV_of_the_conduction_band_bottom_percent": {"Se 4p": 35, "Sr 4d": 17, "Lu 5d": 9, "Au 5d": 1, "the rest": 38}, "shares_of_the_highest_filled_state_percent": {"Se 4p": 70, "Au 5d": 25, "Sr 4d": 2, "Lu 5d": 1, "the rest": 1}, "shares_of_the_lowest_empty_state_percent": {"Se 4p": 33, "Sr 4d": 15, "Lu 5d": 4, "Au 5d": 2, "the rest": 46}}, "structure": {"cell": {"a": 8.077, "b": 4.068, "c": 9.384, "beta": 105.32}, "sites": [["Sr", "2e", 0.2152, 0.25, 0.2601], ["Lu", "2e", 0.6818, 0.25, 0.1664], ["Au", "2e", 0.1089, 0.25, 0.5848], ["Se", "2e", 0.0852, 0.25, 0.8598], ["Se", "2e", 0.5654, 0.25, 0.8567], ["Se", "2e", 0.7064, 0.25, 0.4707]], "relaxed_in": "r²SCAN+rVV10", "starting_structure": "a calculated one from the Open Quantum Materials Database"}, "ground_state": {"method": "r²SCAN+rVV10", "program": "our DFT code", "energy_above_hull_meV_per_atom": 52, "magnetic_order": "none"}, "notes_on_the_results": {"notes": ["Part of Lu 5d lies far down, among the s bands, which pull its lower mark down to −12.9 eV, and can pull its centre too, which comes out at −4.27 eV, so neither is given as a value.", "These states are calculated without spin–orbit coupling, which would split Au 5d, Lu 4f and Se 4p, and could mix or swap the make-up of the band edges.", "The remaining notes are on the crystal's structure and ground state.", "In r²SCAN+rVV10, a gap as narrow as this crystal's is often half the real one, or less."]}, "run_times": {"this_property": ["Our DFT code, r²SCAN+rVV10 single point with density of states, 2 runs (12 atoms, 112 k-points, 588-point k-mesh for the density of states): 55 to 70 s each on 16 vCPUs (Intel Xeon).", "Of these, the runs added for the analysis of the shells (methods run: r²SCAN+rVV10) used 19 vCPU-minutes.", "Of these, the runs added for the analysis of the band edges (methods run: r²SCAN+rVV10) used 15 vCPU-minutes.", "A calculation may also rest on runs that weren't added for it."]}}